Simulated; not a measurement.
{"property": "adsorption energy beyond DFT", "adsorbate": "ZrCl4", "adsorbate_name": "zirconium tetrachloride", "adsorbate_formula": "Cl4Zr", "surface": "bare anatase TiO₂(101)", "series": ["Adsorption of compounds of Zr on bare anatase TiO₂(101), changing the ligands", "Adsorption of the compounds MCl4 on bare anatase TiO₂(101), changing the central atom M", "Adsorption of ZrCl4 on bare oxides, changing the oxide", "Adsorption of ZrCl4 on bare TiO₂ and SrTiO₃, changing the form and face"], "definition": "The energy of the slab with one adsorbate, less those of the relaxed clean slab and the free adsorbate, so that a negative one means binding. It has no zero-point, thermal or spin–orbit term.", "slab": "The slab was cut from the bulk crystal, with 4 corrugated layers, of which the lowest is held. Its back is bare and relaxed. Its cell has 96 O and 48 Ti, and one adsorbate on one side, which is 0.86 per nm².", "structures": "A value beyond DFT is from single points on r²SCAN+rVV10's lattice and structures, and not at its own minimum. The structure with the adsorbate is the lowest found in which it stays whole, from poses that learned potentials proposed. Its Zr is bonded to 3 O of the surface; 3 of its Cl are each bonded to 1 Ti of the surface.", "methods": {"RPA": "Exact exchange and the RPA's correlation on PBEsol's orbitals, with PAW, cutoffs of 570 eV for the orbitals and 200 eV for the response, and the DFT code's own corrections for that cutoff and for the mesh. It takes the whole slab, without spin, in a cell 28 Å high, with the Γ point, and the free adsorbate in a box. rSE adds renormalised single excitations.", "the functionals": "Plane-wave PAW DFT, with a dipole correction and Gaussian smearing of 0.01 eV, extrapolated to none. r²SCAN+rVV10 relaxed the slabs at a cutoff of 570 eV with the Γ point. rev-vdW-DF2, RPBE-D3, HSE06-D3 and ωB97M-V are self-consistent single points on those structures, at 510 eV (570 for ωB97M-V). D3 is the dftd3 library's, with zero damping for RPBE and Becke–Johnson damping for HSE06. The free adsorbate is in a box, at Γ. The DFT code's cutoffs are the middle of a smooth edge, and its single points have its search for lower electronic states. The slab's runs have no spin, and that with the adsorbate was tested for a magnetic state."}, "known_errors": {"beyond DFT": "This sort of face and adsorbate is unchecked against measurements. Against 13 measured energies of small molecules on bare TiO₂, RPA+rSE erred by 0.23 eV (29%) on average, nearly all by binding too strongly, which missed our marks; RPA erred by 0.06 eV (8%) on average, which met our marks; r²SCAN+rVV10 erred by 0.14 eV (18%) in the same cases. rSE can overshoot in bonds to a metal with an empty d shell. In 76 adsorptions on covalent faces, mostly weak ones (with a median of 0.4 eV), correcting a cluster to CCSD(T) moved RPA+rSE by 0.03 eV (6%) on average, and the RPA alone lay 0.09 eV (17%) from the result. In tests of convergence alone, a finer mesh or a higher response cutoff moved the RPA by 0.01 eV (1%) on average.", "the functionals": "Against 25 measured energies of small molecules on bare MgO, TiO₂ and ZnO, r²SCAN+rVV10 passed our check. It missed them by 0.12 eV on average (20% of their mean), always binding too strongly, and changes between like cases by 0.08 eV (23%). The other methods' errors in the energies were 9% in rev-vdW-DF2, 17% in RPBE-D3, 24% in HSE06-D3 and 19% in ωB97M-V. None of those adsorbates had Cl or Zr, so this case counts as unchecked. In 76 adsorptions of molecules on silicon and, less often, its oxide and nitride, mostly weak ones, the mean differences from our values corrected to CCSD(T) were 8% (0.05 eV) for r²SCAN+rVV10, 10% for rev-vdW-DF2, 12% for ωB97M-V, 15% for RPBE-D3 and 17% for HSE06-D3. In 70 random cases, two searches that were at least as thorough as this one differed by over 0.05 eV in five (by up to 1.2 eV, or about 50%), and in a sixth only one of them found a minimum with the molecule whole. So a lower structure is missed in a few per cent or more. In 25 cases, 1.3 to 2 times the area moved the energy by 0.02 eV on average (1%), and 0.19 at most. In 27 cases on nine crystalline faces, a slab half as thick again moved it by 0.01 eV on average (1%) and 0.08 at most, but on rutile TiO₂(110) the thickness moved it by up to 0.3 eV (12%)."}, "adsorption_energy_eV": {"RPA+rSE": -3.21, "RPA": -2.33, "r²SCAN+rVV10": -2.67, "rev-vdW-DF2": -2.14, "RPBE-D3": -1.64, "HSE06-D3": -2.95, "ωB97M-V": -2.76}, "agreement": "All the methods agree on the sign.", "parts_of_RPA+rSE_eV": {"without_correlation": -0.56, "RPA_correlation": -1.77, "single_excitations": -0.88}, "structure": {"about": "In Å, from the slab's nearest atom, with z along the outward normal.", "cell_ang": [[11.325, 0.0, 0.0], [0.0, 10.247, 0.0], [0.0, 0.0, 34.0]], "adsorbate": ["Zr -1.54 -0.37 1.36", "Cl -3.26 -2.28 1.63", "Cl 0.18 -2.28 1.63", "Cl -1.54 2.21 1.54", "Cl -1.54 -0.18 3.70"], "nearest_atoms_of_the_slab": ["O 0.00 0.00 0.00", "O -3.08 0.00 0.00", "Ti 0.39 -1.80 -0.80", "Ti -3.47 -1.80 -0.80", "Ti -1.54 3.42 -0.69", "O -1.54 -2.14 -0.80", "O 0.37 2.94 -0.72", "O -3.45 2.94 -0.72", "O 2.26 -2.23 -0.67", "O -5.35 -2.23 -0.67", "O -1.54 1.57 -1.59", "O -1.54 5.09 0.03", "O 0.35 -3.63 -1.43", "O -3.44 -3.63 -1.43", "Ti 0.32 1.13 -1.52", "Ti -3.40 1.13 -1.52"]}, "run_times": ["the RPA on PBEsol's orbitals, in the DFT code, 2 runs (144 to 149 atoms): 79 s each on one H200.", "the RPA on PBEsol's orbitals, for the free adsorbate, in the DFT code (5 atoms): 24 s on one H200."]}